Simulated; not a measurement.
{"formula": "BiScIn2O6", "space_group": "R3", "property": "refractive index and optical absorption", "method": {"name": "r²SCAN with spin–orbit coupling, by independent particles, with the shift that would give HSE06's gap without the coupling, and without excitons, local fields or phonons", "program": "dft", "known_error": "In our tests it missed 15 measured gaps of compounds of Tl, Pb or Bi by 0.4 eV on average, mostly too low, and eight refractive indices were 4% too high."}, "notes": ["Each transition is smeared by 0.1 eV, which limits how well an onset is placed.", "The remaining notes are on the crystal's structure and ground state.", "With spin–orbit coupling a gap in r²SCAN is usually too narrow, so it needn't be nearer the real one than the gap without."], "values": {"refractive_index_at_long_wavelengths": 2.23, "electronic_permittivity": 4.95, "refractive_index_at_589_nm": 2.32, "refractive_index_at_589_nm_by_polarisation": {"across c": 2.35, "along c": 2.28}, "birefringence_at_long_wavelengths": 0.065, "birefringence_at_589_nm": 0.066, "abbe_number": 16, "onset_of_direct_absorption_at_1_per_μm_eV": 3.57, "onset_above_band_gap_eV": 0.0, "onset_of_direct_absorption_at_10_per_μm_eV": 3.77, "direct_absorption_at_589_nm_per_μm": 0, "efficiency_of_an_ideal_solar_cell_0.5_μm_thick_by_direct_absorption_percent": 1.0}, "structure": {"cell": {"a": 5.605, "c": 14.685}, "sites": [["Bi", "3a", 0, 0, 0], ["Sc", "3a", 0, 0, 0.4883], ["In", "3a", 0, 0, 0.2759], ["In", "3a", 0, 0, 0.7814], ["O", "9b", 0.0265, 0.6689, 0.5479], ["O", "9b", 0.0344, 0.2954, 0.3859]], "relaxed_in": "r²SCAN", "starting_structure": "a calculated one from the Alexandria database"}, "ground_state": {"method": "r²SCAN", "program": "dft", "energy_above_hull_meV_per_atom": 78, "magnetic_order": "none"}, "notes_on_the_results": {"notes": ["Every transition is moved up by 0.68 eV, which without the coupling would make the least direct gap 3.96 eV, as in HSE06. The coupling narrows r²SCAN's least direct gap by 0.38 eV, to 2.89 eV, which the shift makes 3.57 eV. The band gap is taken as 3.57 eV too, since the change in r²SCAN's would leave the one in HSE06 at 3.59 eV, above that direct gap.", "Up to 11 eV, the mean ε₂, smoothed by 0.1 eV, has peaks of 5.4 at 4.0 eV, 6.8 at 5.4 eV, 6.1 at 6.9 eV and 4.4 at 9.2 eV.", "Without the coupling, by the same functional and shift, absorption would reach 1 per μm at 3.96 eV, which is 0.15 eV above its band gap of 3.81 eV; the index at 589 nm would be 2.27; the Abbe number would be 19.7; a film's efficiency would be 0.0%.", "The remaining notes are on the crystal's structure and ground state.", "Without spin–orbit coupling, a wide gap in r²SCAN of an oxide of Bi is typically within about 10% of the measured edge of absorption."]}, "run_times": {"this_property": ["HSE06 single point with band energies (10 atoms, 50 k-points, bands at 5 k-points): 22 s on 16 vCPUs (AMD EPYC).", "r²SCAN+SOC single point with band energies (10 atoms, 4×4×4 k-mesh, with a search for the band edges over many further k-points): 7 s on 16 vCPUs (AMD EPYC).", "r²SCAN+SOC single point with independent-particle optics (10 atoms, 98 k-points, 6,272-point k-mesh for the optics, 158 bands): 8.4 min on 16 vCPUs (AMD EPYC).", "r²SCAN single point with independent-particle optics (10 atoms, 98 k-points, 6,272-point k-mesh for the optics, 79 bands): 95 s on 16 vCPUs (AMD EPYC).", "r²SCAN single point with independent-particle optics (10 atoms, 5×5×5 k-mesh, 79 bands, k·p interpolation between the k-points): 32 s on 4 vCPUs (AMD EPYC).", "Together these used 2.8 vCPU-hours."]}}